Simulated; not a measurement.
{"defect": "N in place of O", "place": "5.5 Å into the amorphous SiO₂ from interface 2, Si(001) under SiO₂", "stack": "SiO₂ on Si(001)", "series": ["N on the O site in a stack of SiO₂ on Si(001), by its depth at interface 2, Si(001) under SiO₂"], "model": "The clean cell has 258 atoms and is 12.2 × 12.2 Å in the plane. It repeats 18 Å of Si and 12 Å of amorphous SiO₂, with no vacuum. In the plane the Si has r²SCAN's lattice constant (a = 5.444 Å). The film is one small, fully bonded network of about 2.3 g/cm³, which stands in for the glass. The channel's atoms with one, two and three bonds to O number 2, 6 and 2 at interface 1, and 4, 5 and 2 at interface 2. The cell is one of 48 networks that were annealed by switching bonds under a model of springs, with six H atoms on chosen sorts of site. The learned potential PET-MAD relaxed the lowest, and r²SCAN chose among eight for a low energy, a clean gap, a small field in the channel and a usual density. The cell was aged until 47 anneals and pushes with PET-MAD proposed nothing that r²SCAN put 0.01 eV lower. r²SCAN then relaxed its atoms and its period. A real interface has many local structures, and this is only one.", "method": "Plane-wave PAW DFT in our DFT code, with waves that fade out about a cutoff of 510 eV and end at 561, the one k-point (¼, ¼, ¼) and 0.01 eV of Gaussian smearing. The meta-GGA r²SCAN and the screened hybrid HSE06 each relaxed all the atoms, at a fixed lattice. The learned potential PET-MAD, which knows no charge, relaxed 48 starts near this site and proposed 10 forms. Rough neutral single points, and then the relaxed states' orbitals, suggested which charges could be stable with the Fermi level between about -1.6 and 2.7 eV on HSE06's scale below. No charge past ±4 was tried, nor past ±2 in a cell that differs from the clean one only by an O atom or an added H. r²SCAN relaxed the likeliest forms, and some that were built by rule, with the charge +1, 0 or −1. In each charge that it held, it also relaxed any new form among the lowest two that another learned potential found from those forms and 32 or more distortions. That search had two rounds, whose starts and forms are counted together, repeats included. The second had more and other distortions, and handed up to twice as many forms to r²SCAN. HSE06 relaxed the lowest of them and further starts, with the charge +1, 0 or −1. Each charge's lowest state was then solved again, in every functional, with a free spin and a search for lower electronic states. A charge counts only if it stays at the defect. Its periodic images are removed by this study's own solution of Komsa and Pasquarello's model, with a Gaussian charge and a fitted dipole between layers of calculated permittivity, lined up at the far atoms. As a check, HSE06 relaxed each state again in a cell of twice the area, without that search. A layer's band edges are calculated apart, in the same functional on a k-mesh, and lined up by the potential at its inner atoms. They are the bulk material's, and lack a thin layer's confinement, though a monolayer's are those of the lone sheet. A crystal's have r²SCAN's shift from spin–orbit coupling, which nothing else has, and a glass's lie in the tails of its bands. No energy has vibrations or temperature.", "known_errors": "Against 10 measured levels of dangling bonds at Si and SiC under SiO₂, HSE06 was 0.58 eV off on average (28% of the gap). That failed our check, as it did no better between like cases than predicting no change. On Si its +1/0 levels were on average 0.31 eV too low (28%), and its 0/−1 levels 0.13 eV too high (12%). On SiC those of a C adatom over a second-layer C, which may not be the measured centre, were 2.01 eV too high (62%). Against 46 measured levels of main-group defects in bulk crystals, placed in the middle of such stacks' channels, HSE06 gave a value for 43, and was 0.13 eV off on average (7% of the gap). That missed our marks, but beat predicting no change between like cases. Against 24 measured levels of transition metals placed likewise, HSE06 was 0.18 eV off on average (13% of the gap). That passed our check. Against 9 measured levels in insulators, which are less surely assigned, HSE06 gave a value for 7, and was 0.54 eV off on average (8% of the insulator's calculated gap), mostly too low. That missed our marks, but beat predicting no change between like cases. Against 36 measured valence offsets at insulators, HSE06 was 0.73 eV off on average (36% of their size), mostly too low. That missed our marks, but beat predicting no change between like cases. HSE06's isotropic hyperfine couplings were a median of 22% from 9 measured ones. That missed our marks, but beat predicting no change between like cases. This stack's HSE06 barrier for holes from Si into amorphous SiO₂, as a mean over its interfaces, is 0.74 eV (17%) under the median of 4 laboratories' measurements. This stack's HSE06 barrier for electrons from the valence edge of Si into amorphous SiO₂, as a mean over its interfaces, is 0.49 eV (12%) under the median of 2 laboratories' measurements. A 4×4 k-mesh moved r²SCAN's formation energies of seven defects by up to 0.03 eV (about 1%) in a stack on Si that is 12 Å wide, and a Si vacancy's by 0.18 eV (about 5%) in one of 11 Å. The search for forms had one round unless the method says two, and it can miss a lower one, above all in a glass. After one round, a harder search put some charge over 0.1 eV lower in r²SCAN in 18 of 70 random defects, by 0.55 eV on average (19% of those formation energies) and up to 1.3. After two, a third round did so in 8 of 50 others, by 0.47 eV on average (23% of those formation energies) and up to 1.0. A state with fewer than two unpaired electrons had our DFT code's light search for lower electronic states, and its standard one lowered none of 180 such states. In 139 defects, VASP's r²SCAN levels on the same structures differed by 0.02 eV on average (0.8% of the first layer's HSE06 gap).", "notes": ["The defect may have further levels in its own layer's wider gap, since a charge whose orbital lies in the bands of Si can't be kept on it here."], "conventions": "Edges, levels and orbitals count from each functional's own valence edge of Si, where that layer comes nearest to the defect. A formation energy has the Fermi level there, and exchanges atoms with N₂ molecules and O₂ molecules. Atoms keep their numbers in the clean stack. The near atoms' places count from the defect's centre, with z across the layers. Each is at its periodic image nearest that, so a bond may cross the cell's edge. An IAO charge is an atom's charge in our DFT code's intrinsic atomic orbitals. A distortion includes any shift of whole layers against each other, which so small a cell can exaggerate.", "the_site_in_the_clean_stack_in_HSE06": {"atoms": [{"atom": "O246", "bonds_angstrom": ["Si 1.604", "Si 1.611"], "bond_angles_degrees": [129.1], "iao_charge": -0.93}]}, "band_edges_eV": {"HSE06": {"Si": {"valence": 0.0, "conduction": 1.13}, "amorphous SiO₂": {"valence": -3.76, "conduction": 3.71}}, "HISS": {"Si": {"valence": 0.0, "conduction": 1.41}, "amorphous SiO₂": {"valence": -4.27, "conduction": 4.27}}, "TASK": {"Si": {"valence": 0.0, "conduction": 1.0}, "amorphous SiO₂": {"valence": -3.56, "conduction": 4.94}}, "r²SCAN": {"Si": {"valence": 0.0, "conduction": 0.76}, "amorphous SiO₂": {"valence": -3.17, "conduction": 3.19}}, "G₀W₀ from HSE06, in the bulk crystal, on HSE06's scale, with no like correction to the defect's levels": {"known_error": "G₀W₀'s edges aren't shown to be better than the hybrids'. It has no vertex terms or vibrations, its gap of Si is 1.41 eV, or 26% over the 1.12 measured at room temperature, and a start from r²SCAN made seven crystals' gaps 6 to 15% narrower.", "Si": {"valence": -0.55, "conduction": 0.86}}}, "lowest held charges as the Fermi level rises through the gap of Si": {"HSE06": ["0", "−1"], "HISS": ["0", "−1"], "TASK": ["−1"], "r²SCAN": ["−1"]}, "charge_transition_levels": [{"charges": "0/−1", "eV": {"HSE06": 0.07, "HISS": 0.37, "TASK": -0.41, "r²SCAN": -0.16}, "against Si": {"in the gap": ["HSE06", "HISS"], "under the valence edge": ["TASK", "r²SCAN"]}, "in_HSE06": {"both_charges_can_be_the_lowest": true, "mass_weighted_distortion_angstrom_root_u": 2.2, "from the edges of Si, eV": {"over_valence": 0.07, "under_conduction": 1.06}, "from the edges of amorphous SiO₂, eV": {"over_valence": 3.83, "under_conduction": 3.64}, "at the fixed atoms of charge 0": {"vertical_level_eV": 1.2, "relaxation_energy_eV": 1.13}, "eV in a cell of twice the area": 0.05}}], "charge_states": [{"charge": "0", "formation_energy_eV": {"HSE06": 5.37, "HISS": 5.49, "r²SCAN": 5.25}, "in_HSE06": {"net_spin_moment_mu_B": 1, "atoms": [{"atom": "N259", "bonds_angstrom": {"Si168": 1.693, "Si175": 1.705}, "bond_angles_degrees": [122.7], "iao_charge": -0.8}], "new_bonds_angstrom": {"Si168–N259": 1.69, "Si175–N259": 1.71}, "largest_move_of_a_host_atom_angstrom": {"within 5 Å": 0.14, "beyond": 0.1}, "hirshfeld_spins": {"N259": 0.75}, "hyperfine_couplings_MHz": [{"atom": "N259", "isotope": "N-14", "isotropic": 21.4, "principal_values": [-19.0, -18.3, 101.5]}, {"atom": "Si168", "isotope": "Si-29", "isotropic": 41.4, "principal_values": [40.2, 41.2, 42.8]}, {"atom": "Si175", "isotope": "Si-29", "isotropic": 37.3, "principal_values": [35.6, 37.6, 38.8]}, {"atom": "O224", "isotope": "O-17", "isotropic": -6.1, "principal_values": [-24.0, 2.8, 2.9]}], "localised_orbitals": [{"eV": -2.94, "spin": "down", "filling": 1.0, "share_on_the_near_atoms": 0.65, "largest_shares": {"N259": 0.46}}, {"eV": 0.46, "spin": "down", "filling": 0.0, "share_on_the_near_atoms": 0.99, "largest_shares": {"N259": 0.73}}], "included_correction_for_periodic_images_eV": 0.0, "near_atoms_angstrom": {"N259": [0.0, 0.0, 0.0], "Si168": [1.11, -0.22, 1.26], "Si175": [-1.53, 0.72, 0.24], "O224": [0.57, -1.62, 1.91], "O244": [-1.18, 2.29, 0.42], "O186": [-2.41, 0.39, -1.07], "O249": [2.61, -0.41, 0.68], "O233": [1.21, 1.11, 2.22], "O228": [-2.3, 0.23, 1.54], "O219": [0.45, 2.45, -1.64], "O223": [-0.08, -3.25, -0.13], "O213": [-0.79, 0.67, -3.18], "Si146": [-0.32, 3.3, -0.5], "Si154": [-0.17, -3.01, 1.47], "Si162": [-2.27, 0.24, -2.68], "Si151": [0.18, 1.98, -3.16], "O179": [-1.75, -2.97, 1.77]}}, "change of HSE06's formation energy in a cell of twice the area, eV": 0.0}, {"charge": "−1", "formation_energy_eV": {"HSE06": 5.44, "HISS": 5.86, "r²SCAN": 5.09}, "in_HSE06": {"net_spin_moment_mu_B": 0, "atoms": [{"atom": "N259", "bonds_angstrom": {"Si168": 1.613, "Si175": 1.613}, "bond_angles_degrees": [122.8], "iao_charge": -1.24}], "new_bonds_angstrom": {"Si168–N259": 1.61, "Si175–N259": 1.61}, "largest_move_of_a_host_atom_angstrom": {"within 5 Å": 0.23, "beyond": 0.11}, "localised_orbitals": [{"eV": -2.86, "spin": "both", "filling": 1.0, "share_on_the_near_atoms": 0.73, "largest_shares": {"N259": 0.21, "O186": 0.16, "O249": 0.12, "O224": 0.1}}, {"eV": -0.81, "spin": "both", "filling": 1.0, "share_on_the_near_atoms": 0.48, "largest_shares": {"N259": 0.34}}, {"eV": -0.8, "spin": "both", "filling": 1.0, "share_on_the_near_atoms": 0.5, "largest_shares": {"N259": 0.36}}, {"eV": -0.19, "spin": "both", "filling": 1.0, "share_on_the_near_atoms": 0.99, "largest_shares": {"N259": 0.71}}], "included_correction_for_periodic_images_eV": 0.18, "near_atoms_angstrom": {"N259": [-0.11, -0.13, 0.03], "Si168": [1.01, -0.26, 1.18], "Si175": [-1.49, 0.67, 0.24], "O244": [-1.26, 2.3, 0.43], "O249": [2.56, -0.41, 0.64], "O224": [0.71, -1.7, 2.0], "O186": [-2.47, 0.46, -1.07], "O233": [1.18, 1.07, 2.22], "O228": [-2.43, 0.33, 1.54], "O219": [0.45, 2.48, -1.64], "O223": [-0.05, -3.31, -0.09], "Si146": [-0.35, 3.26, -0.46], "Si154": [-0.12, -2.99, 1.51], "O213": [-0.81, 0.68, -3.18], "Si162": [-2.28, 0.25, -2.64], "Si151": [0.17, 1.97, -3.13], "O179": [-1.72, -2.95, 1.79]}}, "change of HSE06's formation energy in a cell of twice the area, eV": -0.02, "higher_forms_without_the_electronic_search": {"r²SCAN": [{"eV_higher": 0.63, "net_spin_moment_mu_B": 0, "new_bonds_angstrom": {"Si146–N259": 1.96, "Si168–N259": 1.65, "Si175–N259": 1.67}}]}}], "to_add_to_HSE06's_formation_energies_eV": {"with O from amorphous SiO₂ that is in equilibrium with the element Si": -4.29}, "charges_tried_and_not_held": {"HSE06": {"+1": "a hole lay in the stack's own filled states, wholly or in part"}, "r²SCAN": {"+1": "a hole lay in the stack's own filled states, wholly or in part"}}, "agreement_of_the_functionals": {"formation_energies_of_one_sign": "2 of 2"}, "run_times": ["r²SCAN relaxation in our DFT code (258 atoms): 66 s on 16 vCPUs (AMD EPYC).", "search of the defect's forms with the learned potential PET-MAD, 2 runs (258 atoms): 213 to 333 s each on 16 vCPUs (AMD EPYC).", "r²SCAN single point with a search for lower states in our DFT code (258 atoms): 119 s on 16 vCPUs (AMD EPYC).", "r²SCAN rough single points on the proposed forms in our DFT code, 2 runs (258 atoms): 39 to 155 s each on 16 vCPUs (AMD EPYC 9755, Intel Xeon 6975P-C).", "r²SCAN relaxation in our DFT code, 8 runs (258 atoms): 11 to 39 s each on one H100.", "relaxations with a learned potential, and not DFT, 4 runs (258 atoms): 4 to 12 s each on one shared H100.", "r²SCAN single point with a search for lower states in our DFT code, 3 runs (258 atoms): 12 to 20 s each on one H100.", "HSE06 relaxation in our DFT code, 6 runs (258 to 516 atoms): 16 to 80 s each on one H100.", "HSE06 single point with a search for lower states in our DFT code (258 atoms): 34 s on one H200.", "HSE06 single point with a search for lower states in our DFT code, 3 runs (258 atoms): 36 to 118 s each on one H100.", "HISS single point with a search for lower states in our DFT code, 2 runs (258 atoms): 49 to 58 s each on one H100.", "HISS single point with a search for lower states in our DFT code (258 atoms): 60 s on one H200.", "TASK single point with a search for lower states in our DFT code, 2 runs (258 atoms): 12 to 16 s each on one H100.", "TASK single point with a search for lower states in our DFT code (258 atoms): 103 s on 16 vCPUs (AMD EPYC).", "HSE06 relaxation in our DFT code (516 atoms): 35 s on one H200."]}